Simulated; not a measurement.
{"material": "amorphous Ga₀.₉Ti₀.₁O₁.₅₅ on 4H-SiC", "family": "amorphous insulators on GaN and silicon carbide", "design": {"channel": "4H-SiC", "host": "Ga", "guest": "Ti", "share": 0.1, "nitrogen": 0}, "what": "one cell of amorphous Ga₀.₉Ti₀.₁O₁.₅₅", "formula": "Ga42Ti5O73", "method": "Quenched from the melt with the learned potential PET-MAD, which also gave the vibrations, and relaxed with its cell in r²SCAN (our DFT code). The gap with vibrations is from one snapshot, so its difference from the gap at rest is noisy. A gap is at Γ. It passes over one filled level for every 20 anions, and up to as many empty ones that are spread over fewer than ten atoms. The optical permittivity is from r²SCAN in VASP.", "check_against_measurements": {"summary": "Barriers for holes were compared with 18 photoemission values from three groups, mostly of simple oxides on GaN. A change of insulator within one group's values was 0.63 eV off, against 1.03 eV for predicting no change, but among the metal oxides alone it was hardly better than predicting no change. Barriers for electrons failed the same check (1.6 eV off, no better than no change), and oxynitrides, the interface's own dipole and the other properties are unchecked.", "properties": {"barrier for holes": {"bar": "missed, with an error in a change of 0.63 eV, where 0.5 was allowed and predicting no change gives 1.03", "least_change_taken_as_resolved": "0.65 eV"}}, "failed": {"barrier for electrons": "an error in a change of 1.63 eV, against a bar of 0.50 and 1.60 for predicting no change"}}, "known_limit": "Against 12 measured cases on GaN and SiC, ten of this method's conduction edges were within about 0.8 eV, as often high as low. MgO's was about 3 eV too low, and that of an oxide of Al and Ti 1.5 eV too high. So a change in the barrier for electrons between insulators was no better than predicting none.", "caveats": ["By our own rule, a cell is partly crystallised if its cations' strongest Bragg peak is over half a perfect crystal's. Glassy ones have 0.15 to 0.4 of it, and some lie between.", "The hybrid's gaps of these glasses can miss those of real films by about 2 eV either way. Silica's is 9.9 eV against a measured 8.9 (Afanas'ev and Stesmans, 2000), and MgO's barriers on GaN are 2.3 eV for holes and 0.1 for electrons, against a measured 1.2 and 2.8 (Supardan and colleagues, 2019)."], "quench_ps": 15.0, "partly_crystallised": false, "density_g_cm3": 4.842, "optical_permittivity_zz": 3.472, "gap_ev": {"r2scan": 3.096, "hse06": 4.234, "dielectric_dependent_pbe0": 5.356, "dielectric_dependent_pbe0_with_vibrations": 5.098}, "cations": {"Ga": {"anions_around": 4.5, "median_bond_angstrom": 1.876}, "Ti": {"anions_around": 5.0, "median_bond_angstrom": 1.906}}, "largest_force_left_ev_angstrom": 0.025, "structure_from_learned_potential": {"lattice_angstrom": [[11.396, 0.0, 0.0], [0.0, 11.396, 0.0], [0.0, 0.0, 11.396]], "sites_fractional": [["O", 0.3093, 0.1196, 0.4941], ["O", 0.9899, 0.4846, 0.2223], ["O", 0.2061, 0.1213, 0.2661], ["O", 0.339, 0.8066, 0.3859], ["Ga", 0.9654, 0.6424, 0.3031], ["O", 0.0366, 0.4777, 0.9559], ["Ga", 0.9823, 0.9988, 0.7033], ["O", 0.1573, 0.9516, 0.4532], ["Ga", 0.4511, 0.0915, 0.4197], ["O", 0.3915, 0.6923, 0.8179], ["O", 0.6929, 0.5911, 0.5401], ["O", 0.0472, 0.9236, 0.0001], ["Ga", 0.0685, 0.5972, 0.5261], ["O", 0.0636, 0.191, 0.0225], ["Ga", 0.9737, 0.0666, 0.9744], ["O", 0.7913, 0.4349, 0.8444], ["Ga", 0.8363, 0.111, 0.2098], ["Ga", 0.0778, 0.1783, 0.1892], ["Ga", 0.0175, 0.8762, 0.4724], ["Ga", 0.6852, 0.7509, 0.582], ["Ga", 0.7042, 0.1741, 0.9567], ["O", 0.9632, 0.8172, 0.3332], ["Ga", 0.7719, 0.0076, 0.4971], ["Ga", 0.7957, 0.5933, 0.8132], ["O", 0.9875, 0.1144, 0.8134], ["Ga", 0.1209, 0.3404, 0.9914], ["Ga", 0.7961, 0.48, 0.4893], ["O", 0.9692, 0.343, 0.7178], ["Ga", 0.0479, 0.4746, 0.7839], ["O", 0.1443, 0.5247, 0.6495], ["O", 0.6083, 0.8424, 0.283], ["Ga", 0.348, 0.0707, 0.8743], ["O", 0.8012, 0.4746, 0.1023], ["O", 0.5884, 0.0811, 0.0228], ["O", 0.8234, 0.8593, 0.1459], ["O", 0.6864, 0.932, 0.6761], ["Ga", 0.7588, 0.8594, 0.7952], ["Ga", 0.9482, 0.5664, 0.0626], ["O", 0.1745, 0.3321, 0.1427], ["O", 0.3997, 0.2354, 0.888], ["O", 0.1661, 0.339, 0.8322], ["O", 0.353, 0.5873, 0.5068], ["Ga", 0.507, 0.7693, 0.184], ["Ga", 0.3001, 0.4887, 0.6217], ["O", 0.1829, 0.8763, 0.1859], ["O", 0.5072, 0.983, 0.5243], ["O", 0.2965, 0.4913, 0.2782], ["O", 0.6108, 0.5628, 0.8952], ["O", 0.5458, 0.6057, 0.3472], ["O", 0.1235, 0.3453, 0.4036], ["O", 0.5083, 0.2105, 0.6592], ["Ga", 0.2066, 0.932, 0.0365], ["Ti", 0.5512, 0.946, 0.9603], ["O", 0.4008, 0.0175, 0.2832], ["O", 0.544, 0.2206, 0.3893], ["O", 0.925, 0.9897, 0.5528], ["O", 0.7472, 0.4346, 0.3393], ["O", 0.7824, 0.013, 0.3314], ["O", 0.9408, 0.2411, 0.2505], ["Ti", 0.3762, 0.2726, 0.7253], ["Ga", 0.4533, 0.5541, 0.8674], ["Ga", 0.1445, 0.4298, 0.2717], ["Ti", 0.7614, 0.8383, 0.3035], ["O", 0.6214, 0.314, 0.9848], ["Ga", 0.8097, 0.3114, 0.7363], ["O", 0.0038, 0.6955, 0.1456], ["Ga", 0.6143, 0.2767, 0.5362], ["O", 0.2801, 0.1292, 0.7388], ["O", 0.732, 0.7142, 0.733], ["O", 0.8414, 0.6555, 0.9615], ["O", 0.6883, 0.1276, 0.5604], ["O", 0.8285, 0.106, 0.0345], ["O", 0.9471, 0.6007, 0.7477], ["O", 0.7377, 0.1839, 0.8005], ["Ti", 0.5273, 0.5698, 0.4954], ["O", 0.4931, 0.0052, 0.8146], ["Ga", 0.7488, 0.7516, 0.0523], ["Ga", 0.4245, 0.8403, 0.5201], ["Ga", 0.0191, 0.7523, 0.7376], ["Ga", 0.5772, 0.0527, 0.6676], ["O", 0.4014, 0.4691, 0.0073], ["O", 0.9354, 0.5484, 0.4537], ["O", 0.1325, 0.6257, 0.3768], ["Ga", 0.0855, 0.2275, 0.7409], ["Ga", 0.2962, 0.6475, 0.3495], ["O", 0.6894, 0.8591, 0.939], ["Ga", 0.3409, 0.1297, 0.1782], ["O", 0.0276, 0.7481, 0.5742], ["Ga", 0.2222, 0.0164, 0.6025], ["O", 0.1055, 0.1555, 0.598], ["O", 0.7589, 0.3517, 0.5847], ["O", 0.9167, 0.8716, 0.788], ["Ga", 0.8494, 0.3702, 0.227], ["Ga", 0.2497, 0.9433, 0.3197], ["O", 0.5332, 0.4165, 0.5225], ["Ga", 0.6948, 0.4552, 0.9795], ["O", 0.985, 0.0334, 0.1905], ["O", 0.6269, 0.6685, 0.1201], ["Ti", 0.2807, 0.7977, 0.7806], ["O", 0.3801, 0.6733, 0.1954], ["O", 0.7268, 0.2428, 0.1996], ["O", 0.795, 0.6689, 0.29], ["O", 0.4668, 0.8685, 0.0628], ["Ga", 0.1974, 0.2394, 0.4881], ["O", 0.2863, 0.9108, 0.8964], ["O", 0.3248, 0.8782, 0.6404], ["O", 0.4435, 0.2503, 0.157], ["Ga", 0.4618, 0.3157, 0.009], ["O", 0.1237, 0.9277, 0.701], ["Ga", 0.673, 0.5631, 0.2493], ["Ga", 0.4127, 0.5159, 0.1675], ["O", 0.5259, 0.7298, 0.5711], ["O", 0.5607, 0.4441, 0.1896], ["O", 0.3968, 0.4479, 0.7514], ["Ga", 0.5819, 0.2897, 0.2462], ["O", 0.1532, 0.7123, 0.8118], ["O", 0.2951, 0.0737, 0.034], ["O", 0.7589, 0.8422, 0.4749], ["O", 0.2864, 0.3284, 0.5987], ["Ga", 0.0002, 0.8671, 0.1651]]}, "structure_after_r2scan": {"lattice_angstrom": [[11.576, -0.01, 0.146], [-0.01, 11.411, 0.284], [0.146, 0.284, 11.266]], "sites_fractional": [["O", 0.3047, 0.1207, 0.4948], ["O", 0.9872, 0.4842, 0.2235], ["O", 0.2033, 0.1147, 0.2617], ["O", 0.3363, 0.8031, 0.3858], ["Ga", 0.9641, 0.6423, 0.3045], ["O", 0.0347, 0.4799, 0.9573], ["Ga", 0.9855, 0.0126, 0.6969], ["O", 0.1559, 0.9531, 0.4543], ["Ga", 0.4454, 0.0933, 0.418], ["O", 0.3899, 0.6866, 0.819], ["O", 0.6903, 0.586, 0.5465], ["O", 0.0486, 0.9272, 0.0017], ["Ga", 0.0663, 0.6056, 0.5279], ["O", 0.0641, 0.1921, 0.0214], ["Ga", 0.9725, 0.0699, 0.9798], ["O", 0.7896, 0.4421, 0.8462], ["Ga", 0.8356, 0.1117, 0.2121], ["Ga", 0.0758, 0.1761, 0.191], ["Ga", 0.0139, 0.8824, 0.4672], ["Ga", 0.6817, 0.7424, 0.5843], ["Ga", 0.7044, 0.176, 0.9602], ["O", 0.9626, 0.8165, 0.3334], ["Ga", 0.7696, 0.0014, 0.5016], ["Ga", 0.8097, 0.5994, 0.814], ["O", 0.9837, 0.117, 0.8153], ["Ga", 0.1192, 0.3426, 0.9918], ["Ga", 0.7957, 0.483, 0.4898], ["O", 0.9681, 0.3544, 0.7201], ["Ga", 0.0503, 0.482, 0.7846], ["O", 0.147, 0.5292, 0.6476], ["O", 0.6108, 0.8402, 0.2846], ["Ga", 0.3537, 0.0655, 0.8745], ["O", 0.7975, 0.4768, 0.1049], ["O", 0.5882, 0.0795, 0.0231], ["O", 0.8268, 0.8628, 0.145], ["O", 0.6854, 0.933, 0.6678], ["Ga", 0.7627, 0.8621, 0.787], ["Ga", 0.9494, 0.5688, 0.0647], ["O", 0.1691, 0.3312, 0.1436], ["O", 0.4062, 0.2324, 0.8833], ["O", 0.1629, 0.3429, 0.8303], ["O", 0.3573, 0.5838, 0.4991], ["Ga", 0.5157, 0.7618, 0.1891], ["Ga", 0.2984, 0.4884, 0.6207], ["O", 0.1805, 0.8733, 0.1899], ["O", 0.5002, 0.98, 0.5234], ["O", 0.2895, 0.4875, 0.2757], ["O", 0.6014, 0.5605, 0.9004], ["O", 0.5564, 0.6089, 0.3451], ["O", 0.1147, 0.3378, 0.4033], ["O", 0.5066, 0.2053, 0.6522], ["Ga", 0.2047, 0.9322, 0.0376], ["Ti", 0.5584, 0.9452, 0.9611], ["O", 0.3981, 0.0174, 0.2855], ["O", 0.5373, 0.2226, 0.3881], ["O", 0.924, 0.9937, 0.5482], ["O", 0.7502, 0.4347, 0.3429], ["O", 0.7805, 0.0087, 0.3328], ["O", 0.9386, 0.2388, 0.2496], ["Ti", 0.3775, 0.267, 0.7196], ["Ga", 0.4514, 0.5464, 0.8637], ["Ga", 0.1396, 0.4279, 0.2699], ["Ti", 0.7612, 0.836, 0.3051], ["O", 0.6213, 0.3135, 0.9908], ["Ga", 0.81, 0.3211, 0.739], ["O", 0.0025, 0.6976, 0.1441], ["Ga", 0.6185, 0.2749, 0.5308], ["O", 0.2871, 0.1259, 0.7378], ["O", 0.7321, 0.7155, 0.7368], ["O", 0.8471, 0.6608, 0.9612], ["O", 0.6853, 0.1258, 0.5519], ["O", 0.8281, 0.1115, 0.0388], ["O", 0.9557, 0.611, 0.7464], ["O", 0.7399, 0.1907, 0.803], ["Ti", 0.5292, 0.5675, 0.4942], ["O", 0.4954, 0.0009, 0.814], ["Ga", 0.7583, 0.7581, 0.0512], ["Ga", 0.4219, 0.8348, 0.5178], ["Ga", 0.029, 0.7679, 0.7372], ["Ga", 0.5709, 0.0475, 0.66], ["O", 0.3954, 0.4618, 0.0077], ["O", 0.9344, 0.5554, 0.4604], ["O", 0.1324, 0.6259, 0.3748], ["Ga", 0.0782, 0.2362, 0.7455], ["Ga", 0.2944, 0.6437, 0.3465], ["O", 0.6978, 0.8666, 0.9361], ["Ga", 0.3388, 0.1278, 0.1753], ["O", 0.0339, 0.7552, 0.5729], ["Ga", 0.2227, 0.0103, 0.6022], ["O", 0.1024, 0.1557, 0.6087], ["O", 0.7594, 0.3499, 0.5851], ["O", 0.9169, 0.878, 0.7826], ["Ga", 0.8472, 0.3673, 0.2303], ["Ga", 0.2485, 0.9396, 0.3195], ["O", 0.5383, 0.4138, 0.518], ["Ga", 0.6908, 0.4576, 0.9834], ["O", 0.9831, 0.0335, 0.1906], ["O", 0.6362, 0.672, 0.1183], ["Ti", 0.2824, 0.7929, 0.788], ["O", 0.3881, 0.6671, 0.1975], ["O", 0.7265, 0.244, 0.2058], ["O", 0.7962, 0.6681, 0.2914], ["O", 0.4732, 0.8653, 0.0659], ["Ga", 0.1956, 0.2406, 0.4928], ["O", 0.2874, 0.9065, 0.8995], ["O", 0.3196, 0.8711, 0.639], ["O", 0.4416, 0.2482, 0.1555], ["Ga", 0.4621, 0.3125, 0.0026], ["O", 0.1193, 0.9291, 0.7059], ["Ga", 0.6791, 0.5601, 0.2453], ["Ga", 0.4104, 0.5093, 0.1662], ["O", 0.5246, 0.726, 0.5704], ["O", 0.5595, 0.4452, 0.1908], ["O", 0.397, 0.4461, 0.7462], ["Ga", 0.5787, 0.2868, 0.2396], ["O", 0.1532, 0.7108, 0.8174], ["O", 0.2963, 0.071, 0.0325], ["O", 0.7631, 0.8356, 0.478], ["O", 0.2842, 0.3298, 0.5965], ["Ga", 0.9996, 0.868, 0.1662]]}, "run_times": ["r²SCAN and HSE06 on the channel's crystal in our DFT code (8 atoms): 8 s on 16 vCPUs (Intel Xeon).", "melt, quench and vibrations of the glass with PET-MAD, 6 runs (120 atoms): 1,070 to 3,274 s each on 4 vCPUs (AMD EPYC, Intel Xeon).", "r²SCAN relaxation of the glass in our DFT code, 6 runs (120 atoms): 166 to 704 s each on 16 vCPUs (AMD EPYC, Intel Xeon).", "levels of the glass in our DFT code, once with HSE06 and twice with dielectric-dependent PBE0, 6 runs (120 atoms): 421 to 1,448 s each on 16 vCPUs (AMD EPYC, Intel Xeon).", "melt and quench of the insulator on the channel with PET-MAD, 10 runs (292 atoms): 867 to 2,093 s each on 16 vCPUs (AMD EPYC, Intel Xeon).", "r²SCAN relaxation of the stack in our DFT code, 10 runs (388 atoms): 233 to 790 s each on 16 vCPUs (Intel Xeon)."]}